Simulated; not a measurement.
{"formula": "NdCoGe", "space_group": "P4/nmm", "property": "electric field gradients and quadrupole couplings", "method": {"name": "r²SCAN", "program": "our DFT code", "known_error": "In our tests on 74 crystals, none a known magnet or with a U, 83 quadrupole couplings lay typically 10% from the measured ones, but small ones can be far off, and in four salts with nearly degenerate d orbitals Fe's Mössbauer splittings were mostly 1.6 to 3 times too large."}, "notes": ["The gradients are for atoms at rest. Vzz is the tensor's principal value of largest size. A coupling is the size of eQVzz/h, for the isotope's tabulated quadrupole moment Q (Stone, IAEA, INDC(NDS)-0833, 2021).", "In our tests on five metals of lanthanides with 4f in the core, each relaxed in both codes, our DFT code's and VASP's gradients at atoms other than the lanthanide and Pt differed by up to a quarter, and small ones and their asymmetries by more.", "Any hyperfine field from the 4f moments of Nd is left out.", "The remaining notes are on the crystal's structure and ground state.", "Nd is calculated as trivalent, with its 4f electrons held in the core, so their moment and levels are left out. Its PAW file is pslibrary's, regenerated with an added f projector that was set by agreement with VASP.", "r²SCAN puts the magnetic metals Cr, Fe and Co too low in energy beside many of their compounds, so one that has been made can seem unstable, most of all where that element is among its competing phases.", "r²SCAN can give a metal moments that are too large, or that the real one lacks, and can choose the wrong order."], "caution": "Some of these results are doubtful; see the notes after them.", "values": {"sites": {"Nd": {"Vzz_1e21_V_per_m2": null}, "Co": {"Vzz_1e21_V_per_m2": -2.43, "asymmetry": 0.16, "Vzz_axis": "at 74° to its shortest bond (to Ge)", "isotope": "59Co", "quadrupole_coupling_size_MHz": 24.7, "highest_NQR_line_MHz": 5.27}, "Ge": {"Vzz_1e21_V_per_m2": 1.16, "asymmetry": 0.7, "isotope": "73Ge", "quadrupole_coupling_size_MHz": 5.51, "highest_NQR_line_MHz": 0.881}}}, "structure": {"origin_choice": 2, "cell": {"a": 4.279, "c": 6.599}, "sites": [["Nd", "2c", 0.25, 0.25, 0.3052], ["Co", "2a", 0.75, 0.25, 0], ["Ge", "2c", 0.25, 0.25, 0.8089]], "relaxed_in": "r²SCAN", "starting_structure": "a measured one from the Crystallography Open Database"}, "ground_state": {"method": "r²SCAN", "program": "our DFT code", "energy_above_hull_meV_per_atom": 26, "magnetic_order_without_4f_moments": "antiferromagnetic"}, "notes_on_the_results": {"notes": ["In 10²¹ V/m², Vzz comes out as +4.16 (asymmetry 0.24) at Nd. That isn't given as a value, since the 4f electrons are frozen as a round shell, which leaves out their own gradient.", "By Löwdin's projections, Co's d orbitals hold 7.80 electrons, and dxy + dx²−y² − (dxz + dyz)/2 − dz² is −0.09, with z along the axis of Vzz. These counts move charge from anions to cations, so they compare only between sites with like neighbours, and to about 0.03 electron. A positive imbalance makes Vzz more positive, but uneven p orbitals, which aren't counted, often outweigh it.", "At Ge, a coarser mesh of k-points may change the gradient by up to a quarter, or by 0.04 × 10²¹ V/m² where it is small.", "The gradients are those of the magnetic state, whose order, uneven filling of the orbitals or slight distortion can give a site a gradient or an asymmetry that the structure's symmetry forbids. Where it makes a site's atoms differ, the largest is given. Vzz runs from +1.55 to +4.16 at Nd and from −0.87 to +1.16 at Ge. An NQR line leaves out the hyperfine field of that order, which would split it.", "The remaining notes are on the crystal's structure and ground state.", "Learned potentials relaxed some other structures of this formula and put them higher, and DFT didn't calculate them, so one may still be lower.", "In its magnetic order, a distortion shifts atoms by up to 0.04 Å, which is averaged out in the structure that is given."]}, "run_times": {"this_property": ["Our DFT code, r²SCAN single point with electric field gradients, 2 runs (24 atoms, spin-polarised): 78 s (192 k-points) and 4.4 min (480 k-points) on 16 vCPUs (AMD EPYC).", "Our DFT code, r²SCAN single point (24 atoms, 256 k-points, spin-polarised): 2.3 min on 16 vCPUs (AMD EPYC).", "Together these used 2.1 vCPU-hours."]}}